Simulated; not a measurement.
{"formula": "La2Cu5Si3", "space_group": "Ibam", "property": "plasma frequency and Fermi velocity", "method": {"name": "r²SCAN", "program": "The DFT code and BoltzTraP2 26.3.1", "known_error": "In our tests on 28 metals, its plasma frequencies missed the measured ones by 13% in the median and were mostly too high, most of all in the magnets Fe and FeSn, at 1.7 and 2.6 times the measured."}, "notes": ["BoltzTraP2 interpolated the bands from 16979 irreducible k-points. The sums over the Fermi surface are at 300 K, without spin–orbit coupling. The plasma frequency is Drude's, unscreened. All electrons are taken to have one mean free path λ, which isn't calculated. Correlations that make electrons heavier are left out."], "values": {"plasma_frequency_eV": 3.33, "rms_fermi_velocity_1e5_m_per_s": 3.78, "resistivity_times_mean_free_path_1e-16_ohm_m2": 18.6, "lowest_plasma_frequency_eV": 3.24, "highest_plasma_frequency_eV": 3.45, "resistivity_times_mean_free_path_along_best_axis_1e-16_ohm_m2": 17.8, "resistivity_times_mean_free_path_along_worst_axis_1e-16_ohm_m2": 19.5}, "structure": {"cell": {"a": 9.756, "b": 11.789, "c": 5.951}, "sites": [["La", "8j", 0.2495, 0.3747, 0], ["Cu", "4a", 0, 0, 0.25], ["Cu", "8g", 0, 0.2423, 0.25], ["Cu", "8j", 0.1252, 0.619, 0], ["Si", "4b", 0.5, 0, 0.25], ["Si", "8j", 0.1298, 0.126, 0]], "relaxed_in": "r²SCAN", "starting_structure": "a calculated one from the Alexandria database"}, "ground_state": {"method": "r²SCAN", "program": "dft", "energy_above_hull_meV_per_atom": 41, "magnetic_order": "none"}, "notes_on_the_results": {"notes": ["The plasma frequency is 3.45 eV along c, 3.29 along b and 3.24 along a, with a root mean square of 3.33. On their own k-mesh, these sums have 0.51 states per eV and atom at the Fermi level.", "The resistivity times λ is 17.8 × 10⁻¹⁶ Ω m² along c, 18.7 along a and 19.5 along b, with a harmonic mean of 18.6."]}, "run_times": {"this_property": ["r²SCAN single point with band energies, 52 runs (20 atoms, 144 k-points): from 24 s (bands at 51 k-points) to 6.5 min (bands at 629 k-points) on 16 vCPUs (Intel Xeon), summing to 1.9 h.", "BoltzTraP2, band interpolation and Boltzmann transport, 5 runs (20 atoms, 8 bands): from 3 s (51 irreducible k-points) to 22 s (1,976 irreducible k-points) on 4 vCPUs (AMD EPYC), summing to 39 s.", "BoltzTraP2, band interpolation and Boltzmann transport, 2 runs (20 atoms, 8 bands): 1.8 min (6,141 irreducible k-points) and 18 min (16,979 irreducible k-points) on 32 vCPUs (Intel Xeon).", "Together these used 41 vCPU-hours."]}}